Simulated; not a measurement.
{"formula": "Cs2HgSn3Br8", "space_group": "R3m", "property": "relaxed structure and formation energy", "method": {"name": "r²SCAN+rVV10", "program": "our DFT code"}, "notes": ["A learned potential took the relaxation's first steps, and DFT finished it. No distortion of lower symmetry was looked for, except any that an order of spins or orbitals brings, so the crystal may be unstable against one.", "The values with spin–orbit coupling rest on a further run, with no atom moved. All the others leave it out. In our tests on six compounds, our DFT code and VASP differed by 0.01 eV per atom on average in the coupling's effect on the formation energy.", "The hull is built from a list of measured and predicted phases of these elements, in the same method. Most of those were relaxed by a learned potential and then loosely by DFT, which in a few left the potential's cell as it was.", "A label such as Cs1 counts that element's sites, in the structure's order.", "Our list of phases has no other structure of this formula, so none was compared.", "The gap of a halide in r²SCAN+rVV10 is typically 25 to 35% too narrow, by our tests."], "structure": {"cell": {"a": 8.62, "c": 27.278}, "sites": [["Cs", "3a", 0, 0, 0], ["Cs", "3a", 0, 0, 0.3574], ["Hg", "3a", 0, 0, 0.6462], ["Sn", "9b", 0.1638, 0.8362, 0.8352], ["Br", "3a", 0, 0, 0.2308], ["Br", "3a", 0, 0, 0.773], ["Br", "9b", 0.1561, 0.8439, 0.1037], ["Br", "9b", 0.1743, 0.8257, 0.5634]], "relaxed_in": "r²SCAN+rVV10", "before_relaxation": {"source": "a calculated one from the Alexandria database", "space_group": "R3m", "cell": {"a": 9.007, "c": 27.142}, "sites": [["Cs", "3a", 0, 0, 0], ["Cs", "3a", 0, 0, 0.3632], ["Hg", "3a", 0, 0, 0.6427], ["Sn", "9b", 0.1636, 0.8364, 0.8351], ["Br", "3a", 0, 0, 0.2304], ["Br", "3a", 0, 0, 0.7744], ["Br", "9b", 0.1518, 0.8482, 0.104], ["Br", "9b", 0.18, 0.82, 0.5618]]}}, "values": {"formation_energy_eV_per_atom": -1.022, "energy_above_hull_meV_per_atom": 137, "cohesive_energy_eV_per_atom": 2.78, "band_gap_eV": 2.52, "gap_is_direct": false, "least_direct_gap_eV": 2.53, "density_g_per_cm3": 4.15, "volume_Å3_per_atom": 41.79, "magnetic_order": "none", "formation_energy_with_spin_orbit_eV_per_atom": -1.007, "band_gap_with_spin_orbit_eV": 2.45, "least_direct_gap_with_spin_orbit_eV": 2.47, "dimensions_of_bonding": 3, "is_polar": true, "nearest_neighbours_Å": {"Sn–Br": 2.94, "Cs–Br": 3.42, "Hg–Br": 3.45}, "neighbours": {"Cs1": "6 Br (3 at 3.66 and 3 at 3.69 Å)", "Cs2": "4 Br (3 at 3.42 and 1 at 3.45 Å) [CsBr₄, with angles of 84 and 129°]", "Hg": "4 Br (3 at 3.45 and 1 at 3.46 Å) [HgBr₄, with angles of 82 and 131°]", "Sn": "6 Br at 2.94 to 3.05 Å [SnBr₆ octahedron, angles 84 to 93°]", "Br1": "3 Sn at 3.05 Å and 1 Cs at 3.45 Å", "Br2": "3 Sn at 2.98 Å and 1 Hg at 3.46 Å", "Br3": "2 Sn at 3.01 Å (93° apart) and 2 Cs at 3.42 and 3.66 Å", "Br4": "2 Sn at 2.94 Å (92° apart), 1 Hg at 3.45 Å and 1 Cs at 3.69 Å"}, "lowest_mixture_of_other_formulas": [{"formula": "CsSn2Br5", "space_group": "I4/mcm", "share_of_atoms": 0.816, "formation_energy_eV_per_atom": -1.18, "structure_is_from": "the Materials Project"}, {"formula": "Cs4SnBr6", "space_group": "R-3c", "share_of_atoms": 0.112, "formation_energy_eV_per_atom": -1.741, "structure_is_by_analogy": true}, {"formula": "Hg", "share_of_atoms": 0.071}], "energy_above_that_mixture_meV_per_atom": 137}, "notes_on_the_results": {"notes": ["Through its 4 Br, Hg shares corners with 9 Sn. Through its 6 Br, Sn shares edges with 4 Sn, and corners with 3 Hg. That count leaves out Cs.", "The formation energy is relative to bcc Cs, solid Hg, grey Sn and solid Br₂.", "No moments survive from a start with parallel spins.", "The band gap is indirect, from a point near k = (0.17, 0.17, 0) to a point near k = (0, 0, 0.5). At their nearest, the two edges' k-points lie 0.27 Å⁻¹ apart. The least direct gap lies at Γ. Here k is in the reciprocal axes of the conventional cell."], "on_the_method": {"known_error": "On compounds with a large volume per atom in our tests, it missed measured formation enthalpies by 0.06 eV per atom and volumes by 1.7% on average. Its competing phases and elements may have used any of our builds. Put on one zero, their energies agreed within 0.13 meV per atom in nine of ten, but about one magnetic run in fifty ended in another state."}}, "run_times": {"relaxation_and_ground_state": ["The learned potential PET-MAD, first guess at the structure, which DFT may not use (14 atoms): 14 s on 4 vCPUs (AMD EPYC).", "Our DFT code, r²SCAN+rVV10 single point, 2 runs (14 atoms, 16 k-points): 15 s and 32 s (spin-polarised) on 4 vCPUs (Intel Xeon).", "Our DFT code, r²SCAN+rVV10 relaxation (14 atoms, 16 k-points, 7 steps): 47 s on 4 vCPUs (Intel Xeon).", "Our DFT code, r²SCAN+rVV10 relaxation (14 atoms, 108 k-points, 2 steps): 11 s on 16 vCPUs (Intel Xeon).", "Our DFT code, r²SCAN+rVV10 single point with band energies (14 atoms, 25 k-points, bands at 27 k-points): 21 s on 16 vCPUs (Intel Xeon).", "Our DFT code, r²SCAN+rVV10 single point with band energies (14 atoms, 25 k-points, bands at 12 k-points): 28 s on 4 vCPUs (Intel Xeon).", "Our DFT code, r²SCAN+rVV10+SOC single point with band energies (14 atoms, 16 k-points, bands at 8 k-points): 15 s on 16 vCPUs (AMD EPYC).", "Together these used 22 vCPU-minutes."]}}